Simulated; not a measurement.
{"formula": "Bi4(P2Se6)3", "space_group": "P-1", "property": "orbital make-up of the electronic states", "method": {"name": "r²SCAN+rVV10, with Löwdin's projections of the states", "program": "our DFT code", "known_error": "In our tests on 61 crystals, our DFT code and VASP agreed within 0.05 eV on a centre and 1 point on a share nine times in ten, but another choice of orbitals often changes a share by 10 to 60% of itself, and typically moves a centre by 0.1 eV, or by 0.3 for an early metal's d and 0.7 for a metal's p."}, "notes": ["Our DFT code projects the states on free atoms' orbitals, made orthogonal by Löwdin's method, and our own script averages over energy, so counts and shares are approximate.", "A shell's centre is the mean energy of the middle 80% of its filled states, over all its element's atoms, and its marks are the means around their 10% and 90% points. Its count includes its share of the bonds, so a formally empty shell has one too.", "Energies are from the valence-band top, and states are counted down to −17 eV. A shell may have gaps between its marks, so its centre is a mean and needn't be a level. Weight in a distant band can pull a mark far out, and the centre too.", "The shares of the highest filled and the lowest empty state are means over any states that are degenerate with them. Those within 0.3 eV can differ, since a flatter band nearby can outweigh that state.", "The rest of the states lies in shells that aren't named, such as most elements' outer s, or in no orbital, as between the atoms.", "These states are calculated without spin–orbit coupling, which would split Bi 6p and Se 4p.", "The remaining notes are on the crystal's structure and ground state.", "Without spin–orbit coupling, the gap in r²SCAN+rVV10 of a compound of Pb, Bi or Po can be far wider than the real one, as it is in PbTe and Bi₂Te₃.", "With spin–orbit coupling a gap in r²SCAN+rVV10 is usually too narrow, so it needn't be nearer the real one than the gap without."], "caution": "The crystal's structure or ground state is in some doubt; see the notes after the results.", "values": {"filled_shells": {"Bi 6s": {"electrons_per_atom": 2.0, "centre_eV": -10.24, "lower_mark_eV": -12.8, "upper_mark_eV": -4.5}, "Bi 6p": {"electrons_per_atom": 2.3, "centre_eV": null, "lower_mark_eV": null, "upper_mark_eV": -1.6}, "P 3p": {"electrons_per_atom": 3.0, "centre_eV": null, "lower_mark_eV": null, "upper_mark_eV": -2.5}, "Se 4p": {"electrons_per_atom": 4.4, "centre_eV": -2.2, "lower_mark_eV": -6.0, "upper_mark_eV": -0.4}}, "shares_within_0.3_eV_of_the_valence_band_top_percent": {"Se 4p": 93, "Bi 6s": 2, "P 3p": 2, "Bi 6p": 1, "the rest": 3}, "shares_within_0.3_eV_of_the_conduction_band_bottom_percent": {"Bi 6p": 44, "Se 4p": 32, "P 3p": 9, "the rest": 14}, "shares_of_the_highest_filled_state_percent": {"Se 4p": 94, "Bi 6s": 2, "P 3p": 1, "Bi 6p": 1, "the rest": 2}, "shares_of_the_lowest_empty_state_percent": {"Bi 6p": 48, "Se 4p": 27, "P 3p": 11, "the rest": 14}}, "structure": {"cell": {"a": 6.796, "b": 12.261, "c": 17.899, "alpha": 93.81, "beta": 90.43, "gamma": 91.58}, "sites": [["Bi", "2i", 0.0211, 0.1001, 0.1128], ["Bi", "2i", 0.0664, 0.4673, 0.8108], ["Bi", "2i", 0.4317, 0.9721, 0.3103], ["Bi", "2i", 0.4704, 0.6053, 0.6158], ["P", "2i", 0.0525, 0.1647, 0.7716], ["P", "2i", 0.0611, 0.4894, 0.4423], ["P", "2i", 0.0732, 0.8248, 0.113], ["P", "2i", 0.4278, 0.4131, 0.1512], ["P", "2i", 0.4308, 0.0792, 0.4872], ["P", "2i", 0.4523, 0.7468, 0.8197], ["Se", "2i", 0.1168, 0.9888, 0.7494], ["Se", "2i", 0.1203, 0.3179, 0.4193], ["Se", "2i", 0.1432, 0.6553, 0.0835], ["Se", "2i", 0.155, 0.3782, 0.0861], ["Se", "2i", 0.1593, 0.4362, 0.6271], ["Se", "2i", 0.1725, 0.7771, 0.3009], ["Se", "2i", 0.1651, 0.0294, 0.4216], ["Se", "2i", 0.1677, 0.1043, 0.9519], ["Se", "2i", 0.1986, 0.7008, 0.7463], ["Se", "2i", 0.3009, 0.1887, 0.244], ["Se", "2i", 0.3144, 0.2706, 0.779], ["Se", "2i", 0.3273, 0.9396, 0.114], ["Se", "2i", 0.3344, 0.5949, 0.446], ["Se", "2i", 0.3514, 0.8501, 0.5869], ["Se", "2i", 0.3552, 0.5102, 0.9203], ["Se", "2i", 0.3643, 0.1668, 0.5938], ["Se", "2i", 0.3753, 0.5095, 0.258], ["Se", "2i", 0.3886, 0.8322, 0.9267]], "relaxed_in": "r²SCAN+rVV10", "starting_structure": "a measured one from the Crystallography Open Database"}, "ground_state": {"method": "r²SCAN+rVV10", "program": "our DFT code", "energy_above_hull_meV_per_atom": 0, "magnetic_order": "none"}, "notes_on_the_results": {"notes": ["Part of Bi 6p lies far down, among the s bands, which pull its lower mark down to −10.0 eV, and can pull its centre too, which comes out at −3.49 eV, so neither is given as a value.", "Part of P 3p lies far down, among the s bands, which pull its lower mark down to −13.1 eV, and can pull its centre too, which comes out at −6.35 eV, so neither is given as a value.", "The remaining notes are on the crystal's structure and ground state.", "The ground state's band edges weren't searched for again with spin–orbit coupling, so its gap with that may be too wide."]}, "run_times": {"this_property": ["Our DFT code, r²SCAN+rVV10 single point with density of states (56 atoms, 36 k-points, 160-point k-mesh for the density of states): 15 min on 16 vCPUs (AMD EPYC)."]}}